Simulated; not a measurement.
{"formula": "BaRu(BO3)2", "space_group": "R-3", "property": "phonon spectrum", "method": {"name": "harmonic phonons by finite displacements in r²SCAN", "program": "Our DFT code for the forces and phonopy 4.13 for the interpolation, with our own scripts for the force constants and sums", "known_error": "In our tests of r²SCAN, 11 of 136 crystals with a measured structure had an imaginary mode, and in 7 crystals whose lowest mode was at 20i to 73i cm⁻¹, VASP's lay within 9 cm⁻¹ of it."}, "notes": ["The force constants are from frozen waves at 4 distinct wavevectors, on a superlattice that is at least 10 Å across.", "The LO–TO splitting is from Born charges and ε∞ found by perturbation theory in our DFT code with PBEsol+U, on the crystal as relaxed in PBEsol+U, with a U of 3.5 eV on Ru, so the longitudinal modes and the highest frequency are less sure than the rest.", "The optical frequencies at Γ are without the shift of the longitudinal modes.", "The zone's boundary is listed only where a wave doubles the cell.", "The dispersion's lines are in the reciprocal axes of the conventional cell, and run from Γ up to the wave that doubles the primitive cell. A point with * is interpolated, which is least sure for the lowest branches, and can make a real mode imaginary. At ζ = 0 the longitudinal modes have their shift for that direction.", "A negative frequency is an imaginary one.", "Wavevectors q are in the reciprocal axes of the conventional cell.", "The remaining notes are on the crystal's structure and ground state.", "r²SCAN can choose the wrong magnetic order, or give one to a crystal that really has none."], "caution": "Some of these results are doubtful; see the notes after them.", "values": {"has_imaginary_modes": true, "most_imaginary_frequency_cm-1": -229, "most_imaginary_at": "q = (0, 1/2, 1)", "highest_frequency_cm-1": 1341, "optical_frequencies_at_gamma_cm-1": [98, 98, 108, 150, 150, 173, 233, 258, 258, 307, 307, 389, 389, 398, 401, 614, 614, 615, 615, 730, 741, 979, 993, 1148, 1148, 1190, 1190], "highest_longitudinal_frequency_at_gamma_cm-1": 1341, "frequencies_at_zone_boundary_cm-1": {"q = (0, 1/2, 1)": [-229, 60, 68, 87, 98, 114, 147, 205, 211, 238, 263, 276, 289, 322, 360, 376, 390, 422, 544, 612, 630, 633, 714, 737, 954, 983, 1069, 1201, 1204, 1276], "q = (1/2, 0, 1/2)": [-176, 73, 74, 86, 97, 139, 141, 191, 215, 239, 258, 261, 291, 305, 374, 382, 386, 421, 541, 621, 622, 641, 710, 735, 956, 983, 1064, 1201, 1211, 1274], "q = (0, 0, 3/2)": [46, 46, 68, 68, 108, 116, 131, 131, 167, 236, 272, 272, 282, 282, 400, 400, 400, 440, 611, 611, 619, 619, 743, 758, 984, 994, 1146, 1146, 1195, 1195]}, "dispersion_cm-1": {"(ζ, 0, 0)": {"ζ = 0": [0, 0, 0, 98, 108, 112, 150, 150, 173, 233, 258, 261, 307, 307, 389, 398, 401, 458, 614, 615, 615, 626, 730, 741, 979, 993, 1148, 1148, 1190, 1341], "ζ = 3/4*": [-98, 50, 69, 79, 92, 130, 141, 160, 180, 231, 245, 264, 292, 325, 379, 380, 405, 423, 578, 614, 622, 631, 734, 735, 973, 976, 1111, 1185, 1202, 1258], "ζ = 3/2": [-229, 60, 68, 87, 98, 114, 147, 205, 211, 238, 263, 276, 289, 322, 360, 376, 390, 422, 544, 612, 630, 633, 714, 737, 954, 983, 1069, 1201, 1204, 1276]}, "(ζ, ζ, 0)": {"ζ = 0": [0, 0, 0, 98, 108, 112, 150, 150, 173, 233, 258, 261, 307, 307, 389, 398, 401, 458, 614, 615, 615, 626, 730, 741, 979, 993, 1148, 1148, 1190, 1341], "ζ = 1/3*": [-53, 50, 90, 95, 100, 121, 194, 206, 213, 232, 238, 242, 318, 328, 356, 370, 373, 388, 565, 583, 625, 629, 723, 725, 972, 973, 1148, 1149, 1156, 1285], "ζ = 1/2": [-229, 60, 68, 87, 98, 114, 147, 205, 211, 238, 263, 276, 289, 322, 360, 376, 390, 422, 544, 612, 630, 633, 714, 737, 954, 983, 1069, 1201, 1204, 1276]}, "(0, 0, ζ)": {"ζ = 0": [0, 0, 0, 98, 98, 147, 150, 150, 173, 240, 258, 258, 307, 307, 389, 389, 401, 441, 614, 614, 615, 615, 741, 757, 984, 993, 1148, 1148, 1190, 1190], "ζ = 3/4*": [29, 29, 63, 87, 87, 137, 140, 140, 172, 237, 264, 264, 296, 296, 395, 395, 400, 440, 612, 612, 618, 618, 742, 758, 984, 993, 1147, 1147, 1193, 1193], "ζ = 3/2": [46, 46, 68, 68, 108, 116, 131, 131, 167, 236, 272, 272, 282, 282, 400, 400, 400, 440, 611, 611, 619, 619, 743, 758, 984, 994, 1146, 1146, 1195, 1195]}}, "density_of_states": {"bin_width_cm-1": 100, "percent_of_modes": [11, 13, 15, 13, 4, 4, 10, 7, 0, 7, 1, 7, 5, 0], "percent_imaginary": 3.3}, "mean_frequency_cm-1": null, "zero_point_energy_meV_per_atom": null, "vibrational_entropy_J_per_K_mol_atoms": null, "isochoric_heat_capacity_J_per_K_mol_atoms": null}, "structure": {"cell": {"a": 5.014, "c": 17.075}, "sites": [["Ba", "3a", 0, 0, 0], ["Ru", "3b", 0, 0, 0.5], ["B", "6c", 0, 0, 0.2288], ["O", "18f", 0.0296, 0.4406, 0.9009]], "relaxed_in": "r²SCAN", "starting_structure": "a calculated one from the Alexandria database"}, "ground_state": {"method": "r²SCAN", "program": "our DFT code", "energy_above_hull_meV_per_atom": 71, "magnetic_order": "antiferromagnetic", "kind_of_order_is_decided_in_this_method": false}, "notes_on_the_results": {"notes": ["There are imaginary modes at 2 of the 4 wavevectors that were calculated. The lowest calculated mode is 229i cm⁻¹ at q = (0, 1/2, 1). It has 95% of its kinetic energy on O. O moves furthest. So the crystal would distort at 0 K, unless zero-point motion prevents it. Heat can make such a structure stable, which harmonic phonons can't show.", "The sums over the modes don't count as values, since they need every mode to be real. With every imaginary mode, which is 3.3% of all, taken as a real one of the same size, the sums over the zone give a mean frequency of 487 cm⁻¹, a zero-point energy of 90.6 meV per atom, and at 298 K an entropy of 18.5 and a heat capacity of 16.4 J/(K·mol of atoms). The lowest gap in the spectrum runs from 334 to 356 cm⁻¹.", "The forces are those of its calculated antiferromagnetic order at 0 K.", "The remaining notes are on the crystal's structure and ground state.", "The magnetic order is undecided, since the lowest states are too close to rank with confidence.", "The gap depends on the order: in r²SCAN and on the same k-points, another state, with a net moment of 2.0 μB per formula unit, has a gap that is 0.07 eV narrower.", "Without a U, the gap in r²SCAN of a compound with moments on an open d shell can be several times too narrow.", "The ground state leaves out spin–orbit coupling, which is strong on Ru, and can change or remove the moments, and with them the order and any gap."]}, "run_times": {"this_property": ["Our DFT code, r²SCAN single point, 52 runs (spin-polarised): from 22 s (20 atoms, 256 k-points) to 3.6 min (40 atoms, 128 k-points) on 16 vCPUs, summing to 76 min.", "Our DFT code, PBEsol+U single point, 4 runs (20 atoms, spin-polarised): from 7 s (25 k-points, light settings) to 14 s (49 k-points) on 4 vCPUs (Intel Xeon), summing to 41 s.", "Our DFT code, PBEsol+U single point (20 atoms, 200 k-points, spin-polarised): 5 s on 16 vCPUs (AMD EPYC).", "Our DFT code, PBEsol+U search for the lowest filling of the orbitals, 2 runs (20 atoms, 16 k-points, spin-polarised, light settings): 7 to 55 s each on 4 vCPUs (Intel Xeon).", "Our DFT code, PBEsol+U relaxation (20 atoms, 49 k-points, spin-polarised, 6 steps): 8 s on 16 vCPUs (AMD EPYC).", "Our DFT code, PBEsol+U single point with band energies, 2 runs (20 atoms, 200 k-points, spin-polarised): 12 s (bands at 69 k-points) and 16 s (bands at 33 k-points) on 16 vCPUs.", "Our DFT code, PBEsol+U DFPT permittivity and Born charges with their ground state (20 atoms, 98 k-points, further k-points of its own for the field's response, spin-polarised): 44 s on 16 vCPUs (AMD EPYC).", "phonopy, phonon spectrum and thermal properties from given force constants (10 atoms): 4 s on 4 vCPUs (Intel Xeon).", "phonopy, phonon density of states from given force constants (10 atoms): 2 s on 4 vCPUs (Intel Xeon).", "phonopy, phonon dispersion from given force constants (10 atoms): 1 s on 4 vCPUs (Intel Xeon).", "Together these used 21 vCPU-hours."]}}